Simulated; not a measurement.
{"material": "Au(001) on AlF₃(10−10) (rhombohedral trifluoride structure)", "family": "metal films on oxides and halides", "design": {"metal": "Au(001)", "substrate": "AlF3(10-10)"}, "interface": "Au(001) on AlF₃(10−10) (rhombohedral trifluoride structure)", "metal_structure": "fcc", "model": "A clean film on a clean face, at 0 K. It is strained to a common cell with at least six of its atoms to a layer, and never to a smaller one or a multiple of that, even where the two lattices match, so it usually meets the face at many different sites. The work of adhesion is the work to part them, or twice the metal's surface energy if that is less. The contact angle follows from it by the Young–Dupré equation.", "method": "r²SCAN+rVV10 with PAW at 450 eV, in the DFT code. The learned potential PET-MAD searched for the face's reconstruction and the film's placing, and DFT relaxed the lowest that it found, with the ceramic's lower half held and the film's outer layers rigid. There is no dipole correction. Each material's crystal and surface energy, and an insulator's band edges, were calculated once beforehand, and aren't among this design's timed runs.", "check_against_measurements": {"summary": "The work of adhesion was compared with published wetting, mostly read at second hand (Harding 1970, Ogino 1973, Li 1992, Gladkikh 2015, and others). Nearly all is of liquid drops, whose works were divided by 0.78, the median ratio of the liquids' measured tensions to the calculated surface energies. On 46 pairs, changes were 0.73 J/m² off, against 0.84 for predicting none, but changes of substrate alone were no better than predicting none, and Fe, Co and Ni on silica came out about 1 J/m² too low. So the least change is supported only for a change of metal. A single contact angle, fitted to all pairs, does better, at 0.60. Pairs that reacted in the laboratory were left out, though some are allowed here, such as Ti on MgO. The angle was not scored, and the height and the barrier are unchecked. Three pairs that were found later, on Y₂O₃ and BaTiO₃, were missed by 0.4 to 0.6 J/m², and leave those figures nearly as they are. Only 16 of the listed crystals were compared, so the rest are unchecked, as are films of Sb, Bi and compounds.", "properties": {"work of adhesion": {"bar": "missed, with an error in a change of 0.73 J/m² where at most 0.45 was allowed, and 73% of signs right where 80% were needed", "least_change_taken_as_resolved": "0.8 J/m²"}}, "failed": {"a work of adhesion's change between two substrates": "an error in a change of 0.68 J/m², against a bar of 0.45 and 0.60 for predicting no change"}}, "known_limit": "The work to part is the strained film's, while the metal's surface energy is the unstrained one. The contact angle, the cap on the work of adhesion and any interface energy therefore mix the two, and may be biased where the strain changes the film's area by over 5%, as it does in this cell. The size of that bias wasn't calculated.", "warnings": ["To fit the cell, the film is strained by over 7% in one direction, far more than a thick film would hold. The work to part is that strained film's, while the metal's surface energy, which sets the contact angle and caps the work of adhesion, is the unstrained one."], "work_of_adhesion_J_per_m2": 0.2, "work_to_part_J_per_m2": 0.2, "work_to_part_before_sides_relax_J_per_m2": 0.21, "work_to_part_by_PET_MAD_J_per_m2": 0.09, "given_back_as_sides_relax_J_per_m2": {"film": 0.0, "ceramic": 0.0}, "contact_angle_degrees": 149, "metal_surface_energy_J_per_m2": 1.39, "ceramic_surface_energy_mean_of_both_faces_J_per_m2": 1.28, "first_layer_above_highest_ceramic_atom_angstrom": 2.55, "first_layer_to_nearest_ceramic_atom": {"Au–F": {"least_angstrom": 2.78, "mean_angstrom": 3.39, "film_atoms": 13, "film_atoms_near_the_least": 4, "near_means_within_angstrom": 0.35}, "Au–Al": {"least_angstrom": 3.95, "mean_angstrom": 4.51, "film_atoms": 13, "film_atoms_near_the_least": 4, "near_means_within_angstrom": 0.35}}, "in_the_top_angstrom_of_a_cell_of_the_bare_face": "2 F", "area_angstrom2": 120.0, "film_principal_strains": [0.0888, 0.0082], "angle_as_laid_between_film_shortest_in_plane_bond_and_face_shortest_repeat_degrees": 18.0, "k_mesh": [3, 2, 1], "electron_barrier_with_HSE06_edges_eV": 2.68, "ceramic_HSE06_gap_on_its_mesh_eV": 10.71, "barrier_range_over_the_middle_atoms_eV": 0.56, "barrier_definition": "The bulk's HSE06 conduction edge, lined up on the electrostatic potential at the slab's middle atoms, less the slab's r²SCAN+rVV10 Fermi level. The range is the span of those atoms' line-ups. That span is between single sites of a thin, relaxed slab, and isn't the mean's error. In 173 test designs the innermost atoms alone moved the mean by at most about 0.25 eV.", "bulk_HSE06_and_r2SCAN_edges_seconds_on_16_CPUs": 45, "crystals": ["AlF₃ is indexed in R-3c, with a = 4.802 Å, c = 12.491 Å, as DFT relaxed it. It started from the Crystallography Open Database's entry 1000467, which PET-MAD relaxed first."], "structure_relaxed_by_PET_MAD": {"cell_angstrom": [[-3.446, 8.964, 0.0], [-11.66, -4.482, 0.0], [0.0, 0.0, 28.762]], "elements": ["F", "F", "F", "F", "F", "F", "Al", "Al", "Al", "Al", "F", "F", "F", "F", "F", "F", "F", "F", "F", "F", "F", "F", "Al", "Al", "Al", "Al", "F", "F", "F", "F", "F", "F", "F", "F", "F", "F", "F", "F", "Al", "Al", "Al", "Al", "F", "F", "F", "F", "F", "F", "F", "F", "F", "F", "F", "F", "Al", "Al", "Al", "Al", "F", "F", "F", "F", "F", "F", "F", "F", "F", "F", "F", "F", "Al", "Al", "Al", "Al", "F", "F", "F", "F", "F", "F", "F", "F", "F", "F", "F", "F", "Al", "Al", "Al", "Al", "F", "F", "F", "F", "F", "F", "Au", "Au", "Au", "Au", "Au", "Au", "Au", "Au", "Au", "Au", "Au", "Au", "Au", "Au", "Au", "Au", "Au", "Au", "Au", "Au", "Au", "Au", "Au", "Au", "Au", "Au", "Au", "Au", "Au", "Au", "Au", "Au", "Au", "Au", "Au", "Au", "Au", "Au", "Au", "Au", "Au", "Au", "Au", "Au", "Au", "Au", "Au", "Au", "Au", "Au", "Au", "Au"], "positions_angstrom": [[-9.545, -3.097, 5.5], [-11.268, 1.384, 5.5], [-5.054, 2.615, 5.503], [-6.777, 7.097, 5.503], [-7.877, 0.176, 6.797], [-9.6, 4.658, 6.797], [-4.026, -1.445, 6.904], [-5.748, 3.037, 6.904], [-13.231, 5.096, 6.903], [-11.508, 0.614, 6.903], [-1.625, 1.316, 6.797], [-3.348, 5.798, 6.797], [-11.884, -1.04, 6.922], [-13.607, 3.442, 6.922], [-5.413, -0.468, 6.921], [-7.136, 4.014, 6.921], [-6.192, 1.727, 7.905], [-7.915, 6.209, 7.905], [-10.993, -3.19, 7.902], [-12.716, 1.292, 7.902], [-3.051, -0.632, 8.058], [-4.774, 3.85, 8.058], [-0.953, 2.166, 8.077], [-2.676, 6.648, 8.077], [-6.809, -0.006, 8.078], [-8.532, 4.475, 8.078], [-10.241, 0.665, 8.059], [-11.964, 5.147, 8.059], [-7.124, -1.751, 8.369], [-8.847, 2.731, 8.369], [-2.355, 3.25, 8.37], [-4.078, 7.732, 8.37], [-1.512, 0.986, 9.309], [-3.235, 5.468, 9.309], [-8.015, 0.495, 9.309], [-9.738, 4.977, 9.309], [-11.724, -1.414, 9.477], [-13.446, 3.068, 9.477], [-7.773, -2.988, 9.477], [-9.496, 1.494, 9.477], [-1.943, -0.747, 9.477], [-3.666, 3.735, 9.477], [-5.545, -0.08, 9.477], [-7.268, 4.402, 9.477], [-4.12, 2.014, 9.749], [-5.842, 6.496, 9.749], [-9.263, -2.014, 9.749], [-10.985, 2.468, 9.749], [-10.152, 0.211, 10.6], [-11.874, 4.69, 10.6], [-3.289, -0.232, 10.6], [-5.013, 4.251, 10.599], [-7.016, -2.147, 10.939], [-8.735, 2.329, 10.944], [-4.802, 0.738, 10.829], [-6.525, 5.222, 10.829], [-10.622, -1.522, 10.829], [-12.346, 2.956, 10.828], [-2.547, 3.626, 10.95], [-4.262, 8.103, 10.938], [-11.021, -3.256, 11.043], [-12.76, 1.226, 11.05], [-6.261, 1.753, 11.049], [-7.986, 6.237, 11.039], [-5.422, -0.481, 11.996], [-7.149, 4.004, 11.994], [-11.903, -1.035, 11.994], [-13.624, 3.44, 11.994], [-4.053, 1.588, 12.263], [-5.778, 6.067, 12.268], [-11.572, -4.429, 12.285], [-13.299, 0.055, 12.3], [-9.179, 6.736, 12.284], [-7.451, 2.259, 12.295], [-9.502, -1.647, 12.267], [-11.224, 2.82, 12.262], [-8.046, 0.511, 12.462], [-9.782, 4.988, 12.434], [-1.521, 0.959, 12.433], [-3.264, 5.416, 12.488], [-2.379, 3.26, 13.497], [-4.117, 7.759, 13.48], [-7.137, -1.794, 13.483], [-8.858, 2.696, 13.488], [-10.905, -3.604, 13.598], [-12.632, 0.888, 13.608], [-8.53, -0.823, 13.398], [-10.253, 3.659, 13.379], [-2.77, 1.611, 13.381], [-4.515, 6.108, 13.41], [-6.4, 2.099, 13.608], [-8.132, 6.545, 13.593], [-3.026, 0.775, 14.764], [-4.789, 5.357, 14.839], [-9.254, -0.398, 14.801], [-10.981, 4.082, 14.785], [-12.139, 6.0, 17.374], [-10.052, 3.469, 17.392], [-8.152, 1.144, 17.361], [-9.696, 7.676, 17.353], [-14.538, 4.258, 17.349], [-12.549, 1.774, 17.365], [-10.633, -0.595, 17.39], [-16.988, 2.576, 17.386], [-14.925, 0.023, 17.364], [-16.466, 6.644, 17.365], [-7.705, 5.278, 17.371], [-17.393, -1.637, 17.358], [-18.932, 4.91, 17.4], [-11.862, 8.036, 19.267], [-9.926, 5.597, 19.244], [-7.911, 3.204, 19.272], [-5.993, 0.778, 19.264], [-14.287, 6.291, 19.279], [-12.324, 3.874, 19.227], [-10.364, 1.461, 19.283], [-16.712, 4.586, 19.282], [-14.757, 2.161, 19.227], [-12.797, -0.259, 19.284], [-19.164, 2.842, 19.279], [-17.151, 0.447, 19.236], [-15.227, -1.987, 19.28], [-12.096, 5.951, 21.212], [-10.139, 3.538, 21.212], [-8.182, 1.125, 21.212], [-9.671, 7.675, 21.212], [-14.522, 4.228, 21.212], [-12.565, 1.814, 21.212], [-10.608, -0.599, 21.212], [-16.948, 2.504, 21.212], [-14.991, 0.09, 21.212], [-16.479, 6.641, 21.212], [-7.714, 5.262, 21.212], [-17.416, -1.633, 21.212], [-18.905, 4.917, 21.212], [-11.862, 8.02, 23.262], [-9.905, 5.607, 23.262], [-7.948, 3.193, 23.262], [-5.991, 0.78, 23.262], [-14.288, 6.296, 23.262], [-12.331, 3.883, 23.262], [-10.374, 1.47, 23.262], [-16.713, 4.572, 23.262], [-14.756, 2.159, 23.262], [-12.799, -0.254, 23.262], [-19.139, 2.849, 23.262], [-17.182, 0.435, 23.262], [-15.225, -1.978, 23.262]]}, "structure_relaxed_by_DFT": {"cell_angstrom": [[-3.446, 8.964, 0.0], [-11.66, -4.482, 0.0], [0.0, 0.0, 28.762]], "elements": ["F", "F", "F", "F", "F", "F", "Al", "Al", "Al", "Al", "F", "F", "F", "F", "F", "F", "F", "F", "F", "F", "F", "F", "Al", "Al", "Al", "Al", "F", "F", "F", "F", "F", "F", "F", "F", "F", "F", "F", "F", "Al", "Al", "Al", "Al", "F", "F", "F", "F", "F", "F", "F", "F", "F", "F", "F", "F", "Al", "Al", "Al", "Al", "F", "F", "F", "F", "F", "F", "F", "F", "F", "F", "F", "F", "Al", "Al", "Al", "Al", "F", "F", "F", "F", "F", "F", "F", "F", "F", "F", "F", "F", "Al", "Al", "Al", "Al", "F", "F", "F", "F", "F", "F", "Au", "Au", "Au", "Au", "Au", "Au", "Au", "Au", "Au", "Au", "Au", "Au", "Au", "Au", "Au", "Au", "Au", "Au", "Au", "Au", "Au", "Au", "Au", "Au", "Au", "Au", "Au", "Au", "Au", "Au", "Au", "Au", "Au", "Au", "Au", "Au", "Au", "Au", "Au", "Au", "Au", "Au", "Au", "Au", "Au", "Au", "Au", "Au", "Au", "Au", "Au", "Au"], "positions_angstrom": [[-9.545, -3.097, 5.5], [-11.268, 1.384, 5.5], [-5.054, 2.615, 5.503], [-6.777, 7.097, 5.503], [-7.877, 0.176, 6.797], [-9.6, 4.658, 6.797], [-4.026, -1.445, 6.904], [-5.748, 3.037, 6.904], [-13.231, 5.096, 6.903], [-11.508, 0.614, 6.903], [-1.625, 1.316, 6.797], [-3.348, 5.798, 6.797], [-11.884, -1.04, 6.922], [-13.607, 3.442, 6.922], [-5.413, -0.468, 6.921], [-7.136, 4.014, 6.921], [-6.192, 1.727, 7.905], [-7.915, 6.209, 7.905], [-10.993, -3.19, 7.902], [-12.716, 1.292, 7.902], [-3.051, -0.632, 8.058], [-4.774, 3.85, 8.058], [-0.953, 2.166, 8.077], [-2.676, 6.648, 8.077], [-6.809, -0.006, 8.078], [-8.532, 4.475, 8.078], [-10.241, 0.665, 8.059], [-11.964, 5.147, 8.059], [-7.124, -1.751, 8.369], [-8.847, 2.731, 8.369], [-2.355, 3.25, 8.37], [-4.078, 7.732, 8.37], [-1.512, 0.986, 9.309], [-3.235, 5.468, 9.309], [-8.015, 0.495, 9.309], [-9.738, 4.977, 9.309], [-11.724, -1.414, 9.477], [-13.446, 3.068, 9.477], [-7.773, -2.988, 9.477], [-9.496, 1.494, 9.477], [-1.943, -0.747, 9.477], [-3.666, 3.735, 9.477], [-5.545, -0.08, 9.477], [-7.268, 4.402, 9.477], [-4.12, 2.014, 9.749], [-5.842, 6.496, 9.749], [-9.263, -2.014, 9.749], [-10.985, 2.468, 9.749], [-10.157, 0.207, 10.578], [-11.879, 4.688, 10.578], [-3.296, -0.232, 10.578], [-5.02, 4.249, 10.577], [-7.007, -2.166, 10.928], [-8.731, 2.314, 10.93], [-4.805, 0.742, 10.844], [-6.526, 5.224, 10.844], [-10.622, -1.526, 10.844], [-12.345, 2.954, 10.844], [-2.552, 3.642, 10.934], [-4.267, 8.118, 10.924], [-11.033, -3.254, 11.036], [-12.768, 1.23, 11.045], [-6.271, 1.744, 11.043], [-7.991, 6.228, 11.04], [-5.428, -0.488, 11.978], [-7.155, 3.994, 11.976], [-11.912, -1.033, 11.976], [-13.633, 3.449, 11.978], [-4.032, 1.587, 12.249], [-5.753, 6.06, 12.254], [-11.582, -4.426, 12.298], [-13.307, 0.056, 12.31], [-9.181, 6.732, 12.304], [-7.462, 2.253, 12.306], [-9.486, -1.63, 12.253], [-11.209, 2.847, 12.251], [-8.061, 0.512, 12.486], [-9.786, 4.992, 12.478], [-1.531, 0.955, 12.453], [-3.264, 5.42, 12.507], [-2.375, 3.25, 13.474], [-4.109, 7.745, 13.46], [-7.139, -1.772, 13.468], [-8.867, 2.715, 13.471], [-10.892, -3.579, 13.569], [-12.604, 0.899, 13.576], [-8.547, -0.822, 13.437], [-10.276, 3.664, 13.434], [-2.781, 1.601, 13.419], [-4.522, 6.096, 13.446], [-6.377, 2.097, 13.575], [-8.099, 6.568, 13.574], [-3.081, 0.688, 14.725], [-4.843, 5.263, 14.8], [-9.36, -0.38, 14.768], [-11.104, 4.107, 14.758], [-12.156, 5.995, 17.351], [-10.04, 3.458, 17.375], [-8.154, 1.147, 17.347], [-9.742, 7.678, 17.338], [-14.558, 4.243, 17.343], [-12.543, 1.775, 17.344], [-10.666, -0.605, 17.362], [-16.999, 2.558, 17.367], [-14.914, 0.014, 17.348], [-16.48, 6.644, 17.346], [-7.706, 5.252, 17.348], [-17.383, -1.653, 17.336], [-18.968, 4.885, 17.378], [-11.885, 8.034, 19.209], [-9.935, 5.589, 19.182], [-7.907, 3.198, 19.224], [-6.004, 0.769, 19.214], [-14.294, 6.282, 19.221], [-12.325, 3.872, 19.168], [-10.369, 1.449, 19.223], [-16.73, 4.582, 19.218], [-14.76, 2.149, 19.172], [-12.802, -0.261, 19.235], [-19.176, 2.824, 19.216], [-17.15, 0.437, 19.179], [-15.233, -2.002, 19.218], [-12.1, 5.943, 21.102], [-10.143, 3.53, 21.102], [-8.186, 1.117, 21.102], [-9.675, 7.667, 21.102], [-14.526, 4.22, 21.102], [-12.569, 1.806, 21.102], [-10.612, -0.607, 21.102], [-16.952, 2.496, 21.102], [-14.995, 0.082, 21.102], [-16.483, 6.633, 21.102], [-7.718, 5.254, 21.102], [-17.42, -1.641, 21.102], [-18.909, 4.909, 21.102], [-11.866, 8.012, 23.152], [-9.909, 5.599, 23.152], [-7.952, 3.185, 23.152], [-5.995, 0.772, 23.152], [-14.292, 6.288, 23.152], [-12.335, 3.875, 23.152], [-10.378, 1.462, 23.152], [-16.717, 4.564, 23.152], [-14.76, 2.151, 23.152], [-12.803, -0.262, 23.152], [-19.143, 2.84, 23.152], [-17.186, 0.427, 23.152], [-15.229, -1.986, 23.152]]}, "run_times": ["search of a film's placings with PET-MAD (148 atoms): 88 s on 16 vCPUs (AMD EPYC).", "r²SCAN+rVV10 relaxation of a slab, 5 runs (52 to 148 atoms): 78 to 353 s each on 16 vCPUs (AMD EPYC).", "r²SCAN+rVV10 levels of a slab (148 atoms): 170 s on 16 vCPUs (Intel Xeon)."]}